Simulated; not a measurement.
{"material": "amorphous Mg₂Ta₂O₇ on SiGe", "family": "amorphous insulators on silicon, germanium and other cubic channels", "design": {"channel": "SiGe", "host": "Mg", "guest": "Ta", "share": 0.5, "nitrogen": 0}, "what": "one periodic stack of amorphous Mg₂Ta₂O₇ and SiGe(001), with two interfaces", "formula": "Mg22Ta22Ge44O93Si44", "method": "A stack is periodic, with two abrupt interfaces on SiGe(001), and has no native oxide, interlayer, hydrogen or fixed charge. The insulator has just enough extra anions to take the electrons of the faces' cut bonds. The channel is an unstrained, ordered cell of eight atoms, and not a random alloy. The insulator was melted and quenched between the faces by the learned potential PET-MAD, with every mass set to 25 u, under restraints that keep the channel whole, its back bonds free of anions, the anions apart and the film unpolarised. Then r²SCAN relaxed it for up to about eight steps at one k-point, with the channel's inner planes held, and lined up the two sides by the potentials at their atoms. The insulator's edges are medians over 6 cells of the glass alone, which PET-MAD quenched and r²SCAN relaxed. They are from PBE0 with 1/ε∞ of exact exchange, in one snapshot of PET-MAD's zero-point and 300 K vibrations. The channel's edges are HSE06's at r²SCAN's lattice, with the valence edge raised as spin–orbit coupling raises r²SCAN's. The code is our DFT code, but for the channel's lattice and spin–orbit shift and the glass's ε∞, which are VASP's.", "check_against_measurements": {"summary": "This method failed its check, against internal photoemission from one group on 12 channels and photoemission from seven groups on silicon. Between channels, a change in the insulator's conduction edge over the channel's valence edge was 0.68 eV off (root mean square), where 0.5 was allowed and predicting no change gives 0.70. A change of insulator was 0.69 eV off for electrons, against 0.64, and 0.87 for holes, against 0.92. Without silica, both were about twice as far off as predicting no change. Against internal photoemission, the conduction edges of insulators other than silica lay 0.5 eV too low on silicon, on average, and 0.5 eV too high on germanium. Barriers for holes were 0.7 eV too high on average, and Al₂O₃'s and HfO₂'s on silicon 0.9 to 2.3 eV too high. Nine of the alloy channels weren't compared, SiGe among them. The channel's gap, which the barrier for electrons subtracts, is unchecked, as are the density, the permittivity and the bonds.", "properties": {}}, "caveats": ["The potential feels no long-range field, and it sets where the ions near the interface end up, and so the interface's dipole. Melting eight pairs again in r²SCAN moved their mean barriers by up to 0.7 eV, and the standard errors leave that out.", "A stack has a gap if r²SCAN gives it over 0.3 eV at its one k-point. The others are averaged in, and the mean is unsound if they are the majority.", "By our own rule, a cell is partly crystallised if its cations' strongest Bragg peak is over half a perfect crystal's. Glassy ones have 0.15 to 0.4 of it, and some lie between.", "The hybrid's gaps of these glasses can miss those of real films by about 2 eV either way. Silica's is 9.9 eV against a measured 8.9 (Afanas'ev and Stesmans, 2000)."], "this_stack": {"electron_barrier_ev": 1.679, "hole_barrier_ev": 3.736, "r2scan_gap_at_one_k_point_ev": 0.335}, "mean_of_all_stacks": {"electron_barrier_ev": 1.897, "hole_barrier_ev": 3.516, "percent_with_a_gap": 100.0}, "partly_crystallised": false, "strongest_bragg_peak_of_the_cations": 0.173, "mean_atom_of_the_channel_faces": {"bonds_to_insulator_anions": 2.0, "bonds_to_insulator_cations": 0.062, "bonds_along_the_face": 0.0, "share_with_under_four_bonds": 0.062}, "largest_force_left_ev_angstrom": 0.106, "quench_ps": 13.8, "structure_from_learned_potential": {"lattice_angstrom": [[11.106, 0.0, 0.0], [0.0, 11.106, 0.0], [0.0, 0.0, 31.979]], "sites_fractional": [["Si", 0.9861, 0.9809, 0.4304], ["Ge", 0.2629, 0.2729, 0.4335], ["Si", 0.9944, 0.4702, 0.4362], ["Ge", 0.267, 0.7531, 0.4426], ["Si", 0.4896, 0.969, 0.4332], ["Ge", 0.7866, 0.2537, 0.4415], ["Si", 0.4727, 0.4904, 0.4319], ["Ge", 0.761, 0.7833, 0.4339], ["Si", 0.1193, 0.3723, 0.3869], ["Ge", 0.3765, 0.1157, 0.3938], ["Si", 0.127, 0.8648, 0.3925], ["Ge", 0.3701, 0.6282, 0.3878], ["Si", 0.6208, 0.3669, 0.3976], ["Ge", 0.8836, 0.1242, 0.3882], ["Si", 0.6195, 0.8738, 0.385], ["Ge", 0.8809, 0.62, 0.3965], ["Si", 0.0027, 0.2478, 0.3451], ["Ge", 0.2426, 0.9994, 0.3488], ["Si", 0.0021, 0.7447, 0.3493], ["Ge", 0.244, 0.501, 0.3461], ["Si", 0.5039, 0.2444, 0.3503], ["Ge", 0.7471, 0.0044, 0.3462], ["Si", 0.5004, 0.7453, 0.3453], ["Ge", 0.7437, 0.4988, 0.3517], ["Si", 0.1223, 0.125, 0.3039], ["Ge", 0.3778, 0.375, 0.3039], ["Si", 0.1223, 0.625, 0.3039], ["Ge", 0.3778, 0.875, 0.3039], ["Si", 0.6223, 0.125, 0.3039], ["Ge", 0.8778, 0.375, 0.3039], ["Si", 0.6223, 0.625, 0.3039], ["Ge", 0.8778, 0.875, 0.3039], ["Si", 0.0027, 0.0, 0.2605], ["Ge", 0.2472, 0.25, 0.2605], ["Si", 0.0027, 0.5, 0.2605], ["Ge", 0.2472, 0.75, 0.2605], ["Si", 0.5027, 0.0, 0.2605], ["Ge", 0.7472, 0.25, 0.2605], ["Si", 0.5027, 0.5, 0.2605], ["Ge", 0.7472, 0.75, 0.2605], ["Si", 0.1223, 0.375, 0.2171], ["Ge", 0.3778, 0.125, 0.2171], ["Si", 0.1223, 0.875, 0.2171], ["Ge", 0.3778, 0.625, 0.2171], ["Si", 0.6223, 0.375, 0.2171], ["Ge", 0.8778, 0.125, 0.2171], ["Si", 0.6223, 0.875, 0.2171], ["Ge", 0.8778, 0.625, 0.2171], ["Si", 0.0027, 0.25, 0.1736], ["Ge", 0.2472, 0.0, 0.1736], ["Si", 0.0027, 0.75, 0.1736], ["Ge", 0.2472, 0.5, 0.1736], ["Si", 0.5027, 0.25, 0.1736], ["Ge", 0.7472, 0.0, 0.1736], ["Si", 0.5027, 0.75, 0.1736], ["Ge", 0.7472, 0.5, 0.1736], ["Si", 0.1223, 0.125, 0.1302], ["Ge", 0.3778, 0.375, 0.1302], ["Si", 0.1223, 0.625, 0.1302], ["Ge", 0.3778, 0.875, 0.1302], ["Si", 0.6223, 0.125, 0.1302], ["Ge", 0.8778, 0.375, 0.1302], ["Si", 0.6223, 0.625, 0.1302], ["Ge", 0.8778, 0.875, 0.1302], ["Si", 0.0052, 0.995, 0.0861], ["Ge", 0.2509, 0.2498, 0.0864], ["Si", 0.9998, 0.5046, 0.0861], ["Ge", 0.2464, 0.7523, 0.0853], ["Si", 0.5053, 0.996, 0.087], ["Ge", 0.7454, 0.252, 0.0859], ["Si", 0.5008, 0.5014, 0.0861], ["Ge", 0.7556, 0.7444, 0.0861], ["Si", 0.1269, 0.3837, 0.0451], ["Ge", 0.3786, 0.1165, 0.0441], ["Si", 0.108, 0.8583, 0.0399], ["Ge", 0.393, 0.6413, 0.0429], ["Si", 0.6142, 0.373, 0.0417], ["Ge", 0.8858, 0.1304, 0.045], ["Si", 0.6265, 0.868, 0.0447], ["Ge", 0.8935, 0.6366, 0.0381], ["Si", 0.0334, 0.2345, 0.0048], ["Ge", 0.2299, 0.0033, 0.0026], ["Si", 0.0412, 0.7268, 0.9748], ["Ge", 0.2449, 0.53, 0.0041], ["Si", 0.5163, 0.2209, 0.0004], ["Ge", 0.7438, 0.0103, 0.0048], ["Si", 0.5373, 0.7367, 0.9948], ["Ge", 0.7341, 0.5158, 0.0018], ["O", 0.1092, 0.8574, 0.8481], ["O", 0.8329, 0.5785, 0.871], ["O", 0.7938, 0.3634, 0.8148], ["Mg", 0.6317, 0.0788, 0.9293], ["Ta", 0.3352, 0.7797, 0.7271], ["O", 0.7842, 0.4484, 0.9532], ["O", 0.4918, 0.0222, 0.8959], ["O", 0.8031, 0.2656, 0.6529], ["O", 0.9495, 0.6374, 0.947], ["O", 0.895, 0.5789, 0.7816], ["O", 0.0476, 0.05, 0.4674], ["Mg", 0.7977, 0.7977, 0.7373], ["O", 0.9089, 0.8509, 0.6101], ["O", 0.1948, 0.2638, 0.4823], ["Ta", 0.4486, 0.3399, 0.5767], ["Ta", 0.5553, 0.6307, 0.5976], ["Ta", 0.9793, 0.9272, 0.8199], ["O", 0.3979, 0.9147, 0.5739], ["Ta", 0.2198, 0.1426, 0.8176], ["O", 0.4031, 0.6615, 0.6217], ["O", 0.3217, 0.4539, 0.9629], ["O", 0.7938, 0.1662, 0.4902], ["O", 0.6463, 0.1656, 0.8005], ["O", 0.2875, 0.8341, 0.6768], ["Ta", 0.4904, 0.0465, 0.5809], ["Ta", 0.2628, 0.3008, 0.7181], ["Mg", 0.742, 0.1739, 0.5534], ["O", 0.6681, 0.4911, 0.7418], ["O", 0.3569, 0.7233, 0.874], ["O", 0.6718, 0.164, 0.8777], ["Ta", 0.7979, 0.2122, 0.8416], ["Ta", 0.9545, 0.4368, 0.5786], ["O", 0.4163, 0.8519, 0.453], ["O", 0.5703, 0.4695, 0.5737], ["Ta", 0.0562, 0.4752, 0.6794], ["Ta", 0.0537, 0.6537, 0.7755], ["O", 0.4815, 0.5381, 0.8124], ["Ta", 0.4671, 0.5914, 0.8654], ["O", 0.0904, 0.1164, 0.5591], ["O", 0.5183, 0.4715, 0.9063], ["O", 0.627, 0.1255, 0.9886], ["Mg", 0.7264, 0.5475, 0.6826], ["O", 0.4045, 0.6316, 0.7182], ["O", 0.3907, 0.103, 0.8028], ["Ta", 0.9019, 0.5065, 0.9154], ["O", 0.1869, 0.7657, 0.7612], ["O", 0.7059, 0.7317, 0.6034], ["Ta", 0.9243, 0.2004, 0.6824], ["O", 0.1056, 0.0408, 0.795], ["O", 0.4603, 0.2386, 0.953], ["O", 0.396, 0.3654, 0.6284], ["O", 0.0768, 0.383, 0.545], ["O", 0.4317, 0.2425, 0.8711], ["O", 0.7677, 0.9796, 0.9501], ["O", 0.854, 0.0645, 0.7098], ["Mg", 0.4912, 0.5067, 0.7536], ["O", 0.9482, 0.8158, 0.7759], ["O", 0.6435, 0.0062, 0.5523], ["O", 0.0978, 0.5437, 0.7373], ["Mg", 0.2531, 0.7589, 0.8264], ["Mg", 0.1987, 0.4406, 0.5021], ["O", 0.325, 0.3934, 0.5416], ["Ta", 0.8133, 0.436, 0.7598], ["O", 0.688, 0.8074, 0.4826], ["Mg", 0.3037, 0.8164, 0.6138], ["O", 0.0407, 0.8423, 0.9433], ["O", 0.064, 0.292, 0.7044], ["O", 0.1332, 0.6044, 0.8228], ["Mg", 0.2175, 0.2299, 0.5428], ["O", 0.0261, 0.6247, 0.655], ["Mg", 0.7595, 0.8918, 0.578], ["O", 0.8105, 0.7088, 0.6841], ["O", 0.5802, 0.5289, 0.6528], ["O", 0.0866, 0.5294, 0.4677], ["O", 0.8771, 0.0242, 0.5558], ["O", 0.9475, 0.6085, 0.5744], ["O", 0.4044, 0.7832, 0.7912], ["O", 0.5106, 0.0352, 0.6367], ["Mg", 0.9711, 0.1264, 0.5129], ["O", 0.2306, 0.256, 0.9209], ["O", 0.1629, 0.646, 0.9766], ["O", 0.8631, 0.9095, 0.4467], ["Mg", 0.1548, 0.4444, 0.8494], ["Ta", 0.5153, 0.1174, 0.8431], ["Mg", 0.7118, 0.9897, 0.4913], ["Ta", 0.5581, 0.8545, 0.7814], ["O", 0.0466, 0.4305, 0.8974], ["O", 0.8265, 0.3333, 0.5662], ["O", 0.8939, 0.2652, 0.8844], ["O", 0.6968, 0.9445, 0.7522], ["O", 0.5343, 0.577, 0.4645], ["O", 0.5191, 0.7008, 0.548], ["Ta", 0.7162, 0.1164, 0.7447], ["Ta", 0.3805, 0.3732, 0.9162], ["O", 0.9915, 0.2857, 0.9594], ["O", 0.6777, 0.7365, 0.7842], ["O", 0.3118, 0.4697, 0.8734], ["O", 0.8647, 0.8672, 0.8592], ["O", 0.8085, 0.5185, 0.6269], ["Ta", 0.0638, 0.2334, 0.907], ["Mg", 0.5285, 0.7321, 0.4905], ["O", 0.2723, 0.9807, 0.95], ["O", 0.4065, 0.3829, 0.7234], ["O", 0.5911, 0.147, 0.7129], ["O", 0.63, 0.6279, 0.9829], ["Mg", 0.753, 0.7158, 0.8448], ["Mg", 0.3467, 0.1102, 0.9184], ["Ta", 0.8732, 0.6841, 0.6262], ["O", 0.5963, 0.2346, 0.5816], ["O", 0.3081, 0.1554, 0.6989], ["Mg", 0.157, 0.9359, 0.906], ["O", 0.2232, 0.4453, 0.679], ["O", 0.122, 0.2632, 0.8472], ["O", 0.0199, 0.3828, 0.63], ["Mg", 0.4857, 0.8393, 0.8971], ["O", 0.5922, 0.7075, 0.8704], ["O", 0.896, 0.3716, 0.4538], ["Mg", 0.4022, 0.5121, 0.6655], ["Ta", 0.0229, 0.9984, 0.5952], ["O", 0.0244, 0.0677, 0.9037], ["O", 0.4697, 0.8998, 0.7287], ["O", 0.822, 0.2644, 0.7418], ["Mg", 0.9046, 0.9303, 0.9183], ["O", 0.2488, 0.057, 0.8675], ["O", 0.3623, 0.4019, 0.4479], ["O", 0.0034, 0.0971, 0.6437], ["O", 0.4932, 0.8092, 0.9556], ["O", 0.8913, 0.4645, 0.7075], ["Mg", 0.6984, 0.3739, 0.6127], ["O", 0.1274, 0.1281, 0.9935], ["O", 0.5711, 0.9469, 0.8287], ["O", 0.569, 0.0462, 0.4641], ["Mg", 0.4506, 0.0549, 0.6921], ["O", 0.3769, 0.1721, 0.5646], ["O", 0.8797, 0.0819, 0.8166], ["O", 0.231, 0.2756, 0.7757], ["O", 0.1478, 0.896, 0.5992]]}, "structure_after_r2scan": {"lattice_angstrom": [[11.106, 0.0, 0.0], [0.0, 11.106, 0.0], [0.0, 0.0, 31.979]], "sites_fractional": [["Si", 0.9905, 0.9783, 0.431], ["Ge", 0.2622, 0.2746, 0.4348], ["Si", 0.9963, 0.4722, 0.4364], ["Ge", 0.2701, 0.7583, 0.4494], ["Si", 0.4932, 0.9708, 0.4343], ["Ge", 0.7899, 0.2563, 0.4413], ["Si", 0.4733, 0.49, 0.4335], ["Ge", 0.7629, 0.7846, 0.4344], ["Si", 0.1213, 0.3735, 0.3872], ["Ge", 0.3757, 0.1163, 0.3951], ["Si", 0.1334, 0.8608, 0.3928], ["Ge", 0.3657, 0.6341, 0.3898], ["Si", 0.6215, 0.369, 0.3965], ["Ge", 0.8855, 0.1231, 0.388], ["Si", 0.6198, 0.8736, 0.3853], ["Ge", 0.8811, 0.6212, 0.3968], ["Si", 0.0041, 0.2492, 0.3456], ["Ge", 0.2432, 0.9992, 0.3492], ["Si", 0.0032, 0.746, 0.3499], ["Ge", 0.2465, 0.5024, 0.3469], ["Si", 0.503, 0.2445, 0.3509], ["Ge", 0.7472, 0.0034, 0.3467], ["Si", 0.4996, 0.7443, 0.3462], ["Ge", 0.7453, 0.4996, 0.3515], ["Si", 0.1223, 0.125, 0.3039], ["Ge", 0.3778, 0.375, 0.3039], ["Si", 0.1223, 0.625, 0.3039], ["Ge", 0.3778, 0.875, 0.3039], ["Si", 0.6223, 0.125, 0.3039], ["Ge", 0.8778, 0.375, 0.3039], ["Si", 0.6223, 0.625, 0.3039], ["Ge", 0.8778, 0.875, 0.3039], ["Si", 0.0027, 0.0, 0.2605], ["Ge", 0.2472, 0.25, 0.2605], ["Si", 0.0027, 0.5, 0.2605], ["Ge", 0.2472, 0.75, 0.2605], ["Si", 0.5027, 0.0, 0.2605], ["Ge", 0.7472, 0.25, 0.2605], ["Si", 0.5027, 0.5, 0.2605], ["Ge", 0.7472, 0.75, 0.2605], ["Si", 0.1223, 0.375, 0.2171], ["Ge", 0.3778, 0.125, 0.2171], ["Si", 0.1223, 0.875, 0.2171], ["Ge", 0.3778, 0.625, 0.2171], ["Si", 0.6223, 0.375, 0.2171], ["Ge", 0.8778, 0.125, 0.2171], ["Si", 0.6223, 0.875, 0.2171], ["Ge", 0.8778, 0.625, 0.2171], ["Si", 0.0027, 0.25, 0.1736], ["Ge", 0.2472, 0.0, 0.1736], ["Si", 0.0027, 0.75, 0.1736], ["Ge", 0.2472, 0.5, 0.1736], ["Si", 0.5027, 0.25, 0.1736], ["Ge", 0.7472, 0.0, 0.1736], ["Si", 0.5027, 0.75, 0.1736], ["Ge", 0.7472, 0.5, 0.1736], ["Si", 0.1223, 0.125, 0.1302], ["Ge", 0.3778, 0.375, 0.1302], ["Si", 0.1223, 0.625, 0.1302], ["Ge", 0.3778, 0.875, 0.1302], ["Si", 0.6223, 0.125, 0.1302], ["Ge", 0.8778, 0.375, 0.1302], ["Si", 0.6223, 0.625, 0.1302], ["Ge", 0.8778, 0.875, 0.1302], ["Si", 0.0047, 0.9955, 0.086], ["Ge", 0.2497, 0.2511, 0.0869], ["Si", 0.9982, 0.5052, 0.0864], ["Ge", 0.2467, 0.7523, 0.0863], ["Si", 0.504, 0.998, 0.0876], ["Ge", 0.7449, 0.252, 0.0864], ["Si", 0.5007, 0.5012, 0.0867], ["Ge", 0.755, 0.7453, 0.0866], ["Si", 0.1249, 0.3839, 0.0453], ["Ge", 0.3794, 0.1207, 0.0444], ["Si", 0.1137, 0.862, 0.0401], ["Ge", 0.3914, 0.6397, 0.0438], ["Si", 0.6156, 0.3744, 0.042], ["Ge", 0.8845, 0.131, 0.0449], ["Si", 0.6256, 0.8704, 0.0458], ["Ge", 0.8931, 0.638, 0.0381], ["Si", 0.0335, 0.2332, 0.0055], ["Ge", 0.234, 0.0061, 0.0035], ["Si", 0.0423, 0.7344, 0.9798], ["Ge", 0.2428, 0.53, 0.0057], ["Si", 0.5171, 0.2244, 0.0014], ["Ge", 0.7413, 0.0116, 0.0056], ["Si", 0.5357, 0.738, 0.9976], ["Ge", 0.7343, 0.5183, 0.0037], ["O", 0.1034, 0.8614, 0.8498], ["O", 0.8315, 0.5947, 0.873], ["O", 0.7902, 0.3713, 0.8163], ["Mg", 0.6331, 0.0836, 0.9296], ["Ta", 0.3323, 0.7896, 0.7281], ["O", 0.7831, 0.4559, 0.9535], ["O", 0.4917, 0.0262, 0.8967], ["O", 0.7991, 0.2692, 0.654], ["O", 0.951, 0.6451, 0.9496], ["O", 0.8961, 0.582, 0.782], ["O", 0.0528, 0.0459, 0.4684], ["Mg", 0.7961, 0.7995, 0.7389], ["O", 0.9066, 0.856, 0.6116], ["O", 0.1957, 0.2658, 0.4842], ["Ta", 0.4491, 0.3424, 0.5796], ["Ta", 0.5516, 0.637, 0.6005], ["Ta", 0.9751, 0.9322, 0.8211], ["O", 0.4001, 0.9189, 0.5762], ["Ta", 0.2179, 0.1473, 0.8184], ["O", 0.3952, 0.6665, 0.6213], ["O", 0.321, 0.4578, 0.9637], ["O", 0.7991, 0.1687, 0.49], ["O", 0.6433, 0.1712, 0.8008], ["O", 0.2856, 0.8414, 0.6774], ["Ta", 0.4953, 0.0486, 0.582], ["Ta", 0.263, 0.304, 0.7167], ["Mg", 0.7434, 0.1787, 0.5514], ["O", 0.6671, 0.4964, 0.7428], ["O", 0.3496, 0.7287, 0.8754], ["O", 0.6697, 0.1716, 0.8784], ["Ta", 0.794, 0.2165, 0.8411], ["Ta", 0.9518, 0.4441, 0.5789], ["O", 0.4207, 0.8556, 0.4558], ["O", 0.5697, 0.4733, 0.5784], ["Ta", 0.0543, 0.4811, 0.68], ["Ta", 0.0536, 0.6585, 0.7761], ["O", 0.4787, 0.5468, 0.8132], ["Ta", 0.4625, 0.5988, 0.8663], ["O", 0.0901, 0.1226, 0.5596], ["O", 0.5168, 0.4784, 0.9063], ["O", 0.6256, 0.1274, 0.9892], ["Mg", 0.7245, 0.5503, 0.6838], ["O", 0.3982, 0.6406, 0.7199], ["O", 0.3893, 0.1073, 0.8037], ["Ta", 0.8997, 0.5198, 0.917], ["O", 0.1838, 0.7742, 0.7622], ["O", 0.7031, 0.7397, 0.6058], ["Ta", 0.9238, 0.2065, 0.6825], ["O", 0.1022, 0.0446, 0.7971], ["O", 0.4605, 0.2448, 0.9542], ["O", 0.4019, 0.3672, 0.632], ["O", 0.0752, 0.3936, 0.5463], ["O", 0.4288, 0.2466, 0.8723], ["O", 0.7649, 0.9808, 0.951], ["O", 0.8562, 0.0707, 0.7102], ["Mg", 0.4898, 0.5158, 0.7541], ["O", 0.9455, 0.8188, 0.7776], ["O", 0.6456, 0.0094, 0.5522], ["O", 0.0985, 0.5486, 0.7377], ["Mg", 0.2487, 0.7672, 0.8274], ["Mg", 0.1989, 0.4427, 0.504], ["O", 0.3245, 0.3942, 0.5448], ["Ta", 0.8118, 0.4407, 0.7611], ["O", 0.6933, 0.8062, 0.4839], ["Mg", 0.2997, 0.8218, 0.6145], ["O", 0.0409, 0.8479, 0.9465], ["O", 0.0662, 0.2956, 0.7041], ["O", 0.1325, 0.6087, 0.8233], ["Mg", 0.223, 0.2278, 0.5437], ["O", 0.024, 0.6296, 0.6556], ["Mg", 0.7595, 0.8949, 0.5781], ["O", 0.8103, 0.7112, 0.6858], ["O", 0.5722, 0.5524, 0.6575], ["O", 0.0881, 0.5297, 0.4685], ["O", 0.879, 0.0245, 0.5548], ["O", 0.9412, 0.6157, 0.5755], ["O", 0.4007, 0.7944, 0.7924], ["O", 0.5237, 0.0366, 0.6374], ["Mg", 0.976, 0.1302, 0.512], ["O", 0.229, 0.2614, 0.9219], ["O", 0.1618, 0.6474, 0.9793], ["O", 0.8662, 0.9093, 0.4472], ["Mg", 0.1509, 0.4524, 0.8522], ["Ta", 0.5143, 0.122, 0.8437], ["Mg", 0.7203, 0.9895, 0.4909], ["Ta", 0.5569, 0.8606, 0.782], ["O", 0.0391, 0.4336, 0.899], ["O", 0.8266, 0.3371, 0.566], ["O", 0.8969, 0.259, 0.8827], ["O", 0.6969, 0.9486, 0.753], ["O", 0.5342, 0.5751, 0.4667], ["O", 0.5227, 0.7046, 0.5497], ["Ta", 0.7195, 0.1198, 0.7455], ["Ta", 0.3805, 0.3783, 0.9171], ["O", 0.9883, 0.2833, 0.9602], ["O", 0.6754, 0.7418, 0.786], ["O", 0.3091, 0.4758, 0.8749], ["O", 0.8604, 0.8771, 0.861], ["O", 0.8018, 0.5229, 0.6277], ["Ta", 0.0625, 0.2367, 0.908], ["Mg", 0.5339, 0.732, 0.4919], ["O", 0.2751, 0.9841, 0.9505], ["O", 0.4022, 0.392, 0.7251], ["O", 0.595, 0.1529, 0.7138], ["O", 0.6306, 0.6318, 0.9856], ["Mg", 0.7468, 0.7282, 0.8474], ["Mg", 0.3454, 0.1157, 0.9186], ["Ta", 0.8685, 0.6898, 0.6273], ["O", 0.5984, 0.2383, 0.5812], ["O", 0.3144, 0.1617, 0.6966], ["Mg", 0.1559, 0.9386, 0.9077], ["O", 0.2216, 0.4511, 0.6782], ["O", 0.1255, 0.27, 0.8479], ["O", 0.0135, 0.3886, 0.6308], ["Mg", 0.4755, 0.8436, 0.9008], ["O", 0.5852, 0.7171, 0.8722], ["O", 0.8993, 0.372, 0.4541], ["Mg", 0.3963, 0.5204, 0.6672], ["Ta", 0.0209, 0.0033, 0.595], ["O", 0.0253, 0.0705, 0.9051], ["O", 0.4691, 0.9072, 0.7293], ["O", 0.8239, 0.2689, 0.7436], ["Mg", 0.9056, 0.9334, 0.9202], ["O", 0.2477, 0.0601, 0.8682], ["O", 0.3641, 0.4007, 0.449], ["O", 0.0001, 0.1025, 0.6432], ["O", 0.4873, 0.8077, 0.9582], ["O", 0.8916, 0.4657, 0.7083], ["Mg", 0.7035, 0.3724, 0.6116], ["O", 0.128, 0.1282, 0.994], ["O", 0.5722, 0.9543, 0.8288], ["O", 0.5764, 0.0469, 0.4646], ["Mg", 0.4576, 0.0614, 0.6919], ["O", 0.3785, 0.1738, 0.5682], ["O", 0.8731, 0.0854, 0.8149], ["O", 0.2285, 0.2717, 0.7736], ["O", 0.1456, 0.9011, 0.5994]]}, "definitions": "The barrier for holes is the channel's valence edge less the insulator's, and that for electrons is the insulator's conduction edge less the channel's. By our own rule, the glass's valence edge passes over one filled level for every 20 anions, which in oxides usually puts it 0.2 to 0.7 eV under the highest, and with nitrogen can put it further. Its conduction edge passes over up to as many empty levels that are spread over fewer than ten atoms.", "run_times": ["r²SCAN and HSE06 on the channel's crystal in our DFT code (8 atoms): 40 s on 16 vCPUs (AMD EPYC).", "melt, quench and vibrations of the glass with PET-MAD, 6 runs (110 atoms): 1,496 to 3,610 s each on 4 vCPUs (AMD EPYC).", "r²SCAN relaxation of the glass in our DFT code, 6 runs (110 atoms): 138 to 618 s each on 16 vCPUs (AMD EPYC, Intel Xeon).", "levels of the glass in our DFT code, once with HSE06 and twice with dielectric-dependent PBE0, 6 runs (110 atoms): 251 to 332 s each on 16 vCPUs (AMD EPYC).", "melt and quench of the insulator on the channel with PET-MAD, 10 runs (225 atoms): 567 to 3,404 s each on 16 vCPUs (AMD EPYC, Intel Xeon).", "r²SCAN relaxation of the stack in our DFT code, 10 runs (225 atoms): 135 to 508 s each on 16 vCPUs (AMD EPYC, Intel Xeon)."]}